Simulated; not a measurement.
{"formula": "LiMn2O2(SO4)2", "space_group": "P1", "property": "band gap", "method": {"name": "HSE06, without phonons or spin–orbit coupling", "program": "dft", "known_error": "In our tests on 44 magnetic insulators of 3d metals, HSE06 missed the measured gap, mostly an edge of absorption, by 0.7 eV on average, and was usually too wide."}, "notes": ["Whether the gap is direct is judged in the zone of the magnetic cell, which is twice as large as the crystal's primitive cell and folds its bands.", "HSE06 can hold up moments and open a false gap in a compound that is really a metal, as many with one d electron or a mixed valence are.", "The remaining notes are on the crystal's structure and ground state.", "r²SCAN+U can choose the wrong magnetic order, or give one to a crystal that really has none."], "caution": "The crystal's structure or ground state is in some doubt; see the notes after the results.", "values": {"band_gap_eV": 1.65, "gap_type": "direct", "least_direct_gap_eV": 1.65, "sizes_of_the_largest_moments_within_atomic_spheres_μB": {"Mn": 3.15, "O": 0.57}}, "structure": {"cell": {"a": 5.265, "b": 5.36, "c": 6.738, "alpha": 105.32, "beta": 105.32, "gamma": 98.6}, "sites": [["Li", "1a", 0, 0, 0], ["Mn", "1a", 0.7784, 0.3959, 0.8285], ["Mn", "1a", 0.79, 0.4078, 0.3336], ["S", "1a", 0.1271, 0.0676, 0.5785], ["S", "1a", 0.4573, 0.7431, 0.0898], ["O", "1a", 0.1047, 0.2654, 0.4603], ["O", "1a", 0.046, 0.7988, 0.4241], ["O", "1a", 0.1799, 0.6941, 0.9392], ["O", "1a", 0.4055, 0.1237, 0.7223], ["O", "1a", 0.5255, 0.0106, 0.2459], ["O", "1a", 0.4642, 0.5341, 0.196], ["O", "1a", 0.657, 0.727, 0.9664], ["O", "1a", 0.713, 0.4915, 0.586], ["O", "1a", 0.8629, 0.3149, 0.0788], ["O", "1a", 0.9452, 0.0934, 0.718]], "relaxed_in": "r²SCAN+U (U = 1.7 eV on Mn)", "starting_structure": "a calculated one from the Alexandria database"}, "ground_state": {"method": "r²SCAN+U", "program": "dft", "energy_above_hull_meV_per_atom": 76, "band_gap_eV": 0.25, "magnetic_order": "antiferromagnetic"}, "notes_on_the_results": {"notes": ["The remaining notes are on the crystal's structure and ground state.", "The crystal's relaxation moved far from the starting structure."]}, "run_times": {"this_property": ["HSE06 single point with band energies, 2 runs (30 atoms, 24 k-points, spin-polarised): 58 s (bands at 5 k-points) and 2.6 min (bands at 7 k-points) on 16 vCPUs."]}}